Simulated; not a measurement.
{"formula": "C11H13ClN2O5S", "space_group": "P-1", "property": "effective masses", "method": {"name": "r²SCAN+rVV10 without spin–orbit coupling or phonons, as the bare bands' conductivity masses, averaged over each edge's carriers at 300 K", "program": "The DFT code and BoltzTraP2 26.3.1"}, "notes": ["A carrier's mass is the harmonic mean over directions.", "The distance to the next band is the least at one k-point, among the states within 0.1 eV of the edge.", "A density-of-states mass gives the effective density of states at 300 K, and can lie under the conductivity mass where a band isn't parabolic.", "Values are capped at 50 mₑ. A heavier mass is only rough, and the interpolation's noise can make it far too light.", "Coordinates of k are in the reciprocal axes of the conventional cell.", "The remaining notes are on the crystal's structure and ground state.", "In a crystal of molecules, the gap in r²SCAN+rVV10 was typically 35 to 45% narrower than by G₀W₀ in our tests."], "structure": {"cell": {"a": 7.433, "b": 9.522, "c": 10.317, "alpha": 103.36, "beta": 106.37, "gamma": 105.25}, "sites": [["C", "2i", 0.0502, 0.2839, 0.4658], ["C", "2i", 0.1024, 0.677, 0.3104], ["C", "2i", 0.1695, 0.3928, 0.6176], ["C", "2i", 0.2157, 0.6085, 0.2296], ["C", "2i", 0.2362, 0.7892, 0.4592], ["C", "2i", 0.2744, 0.1067, 0.1365], ["C", "2i", 0.3299, 0.8172, 0.8549], ["C", "2i", 0.35, 0.2102, 0.0733], ["C", "2i", 0.4007, 0.0421, 0.207], ["C", "2i", 0.4029, 0.9201, 0.7893], ["C", "2i", 0.4549, 0.75, 0.9238], ["H", "2i", 0.0114, 0.6524, 0.6002], ["H", "2i", 0.0286, 0.7387, 0.2478], ["H", "2i", 0.1121, 0.5265, 0.1255], ["H", "2i", 0.1471, 0.236, 0.4225], ["H", "2i", 0.122, 0.0792, 0.1328], ["H", "2i", 0.1777, 0.7891, 0.8525], ["H", "2i", 0.2501, 0.3371, 0.6827], ["H", "2i", 0.2769, 0.494, 0.6151], ["H", "2i", 0.3321, 0.6965, 0.2185], ["H", "2i", 0.3191, 0.7301, 0.519], ["H", "2i", 0.343, 0.8878, 0.4522], ["H", "2i", 0.3468, 0.9624, 0.2587], ["H", "2i", 0.4018, 0.6663, 0.9722], ["O", "2i", 0.0452, 0.244, 0.9985], ["O", "2i", 0.0442, 0.4469, 0.6819], ["O", "2i", 0.0973, 0.0154, 0.748], ["O", "2i", 0.2897, 0.3813, 0.9557], ["O", "2i", 0.3589, 0.1099, 0.6495], ["N", "2i", 0.1107, 0.8437, 0.5317], ["N", "2i", 0.2191, 0.2834, 1.0039], ["S", "2i", 0.2372, 0.9884, 0.682], ["Cl", "2i", 0.3401, 0.5015, 0.3223]], "relaxed_in": "r²SCAN+rVV10", "starting_structure": "a measured one from the Crystallography Open Database"}, "values": {"electron_mass_mₑ": 15, "electron_masses_by_direction_mₑ": {"at 3° from a": 6.0, "at 10° from the normal to the ac plane": 34, "at 10° from the normal to the ab plane": "over 50"}, "electron_density_of_states_mass_mₑ": 8.6, "effective_density_of_conduction_states_at_300_K_per_cm3": 6.3e+20, "conduction_bottom_at": "zone-boundary point k = (0.5, 0, −0.5)", "distance_to_the_next_conduction_band_eV": 0.06, "hole_mass_mₑ": 11, "hole_masses_by_direction_mₑ": {"at 11° from b": 5.3, "at 12° from the normal to the bc plane": 18, "at 15° from c": 29}, "hole_density_of_states_mass_mₑ": 8.4, "effective_density_of_valence_states_at_300_K_per_cm3": 6.1e+20, "valence_top_at": "zone-boundary point k = (0.5, 0, −0.5)", "distance_to_the_next_valence_band_eV": 0.13}, "ground_state": {"method": "r²SCAN+rVV10", "program": "dft", "energy_above_hull_meV_per_atom": 374, "magnetic_order": "none"}, "notes_on_the_results": {"notes": ["Electrons, whose edge lies at the zone-boundary point k = (0.5, 0, −0.5): 5.99 mₑ at 3° from a, 33.7 at 10° from the normal to the ac plane and 130 at 10° from the normal to the ab plane, with a harmonic mean of 14.7. Their density-of-states mass, with all bands and valleys, is 8.58 mₑ. At the edge's own wavevector, the next band lies 0.29 eV higher. Among the states within 0.1 eV of the edge, that vertical distance falls to about 0.06 eV."], "on_the_method": {"known_error": "We have no test on crystals of molecules or on bands as narrow as its electrons' and holes', whose masses depend strongly on the functional, and whose real carriers often hop as small polarons."}}, "run_times": {"this_property": ["r²SCAN+rVV10 single point with band energies, 4 runs (66 atoms, 18 k-points): from 26 s (bands at 221 k-points) to 1.8 min (bands at 320 k-points) on 16 vCPUs, summing to 4.4 min.", "BoltzTraP2, band interpolation and Boltzmann transport (66 atoms, 4 bands, 243 irreducible k-points): 2 s on 4 vCPUs (Intel Xeon).", "Together these used 70 vCPU-minutes."]}}